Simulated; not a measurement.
{"property": "how strain changes a point defect's energies", "host": "B2 NiAl", "formula": "NiAl", "defect": "Au on a site of Al", "symbol": "Au_Al", "method": "Plane-wave PAW DFT, in a supercell of 128 sites with 6×6×6 k-points, Methfessel–Paxton smearing of 0.2 eV and the defect's own symmetry, at 0 K and without vibrations, dispersion or spin–orbit coupling. It started on that site and was rattled and relaxed, and no other site was searched. PBEsol relaxed the atoms to 0.005 eV/Å without strain, and to 0.01 at each strain of the series. r²SCAN and RPBE each moved the atoms again, without strain. Each method has its own lattice and elastic constants, and its cutoff's middle is 390 eV in PBEsol, 570 eV in r²SCAN and 390 eV in RPBE. Each relaxed cell was searched for lower electronic states of that symmetry. A strained one starts from the unstrained structure and magnetic order, so another form may come lower under strain. Dipoles come from the stress less the perfect supercell's, averaged over the defect's own symmetry.", "known_error": "On about 4×4×4 k-points the main method (PBEsol, or RPBE in Fe, Co and Ni) missed 63 measured volumes of solutes and vacancies in elemental metals by just over 25% of their mean size on average, with every clear sign right, which narrowly fails a mark that was set beforehand. It was worst in iron and for both vacancies that were checked, whose contractions came out about twice the measured ones. No compound was checked. The series' departures from straight lines depend on the k-mesh, and are unsure.", "definitions": "Strain and stress are positive in tension. The conventional cell's a lies along x and its b in the plane of x and y, and tensors are listed as xx, yy, zz, yz, xz and xy. The elastic dipole is minus the formation energy's slope in the strain, with the atoms' chemical potentials fixed. The relaxation volume is that energy's slope in the pressure, where 1 Å³ is 6.24 meV/GPa. It's the crystal's change of volume at a fixed number of sites. An atom's listed neighbours are only its nearest, and may leave out bonds that are over about a tenth longer. Under biaxial strain the crystal is a film on the named plane with a free face, and under uniaxial stress a bar along the named direction with free sides, both by linear elasticity.", "notes": [], "host_crystal": {"space_group": "Pm-3m", "a_b_c_Å": {"PBEsol": [2.862, 2.862, 2.862], "r²SCAN": [2.864, 2.864, 2.864], "RPBE": [2.916, 2.916, 2.916]}, "volume_per_atom_Å3": {"PBEsol": 11.72, "r²SCAN": 11.74, "RPBE": 12.4}, "bulk_modulus_GPa": {"PBEsol": 173, "r²SCAN": 176, "RPBE": 149}, "elastic_constants_in_PBEsol_GPa": {"C11": 225, "C12": 147, "C44": 128}}, "structure_in_PBEsol": {"point_group_within_0.04_Å": "m-3m", "in_words": "One Au has 8 Ni at 2.61 Å and 6 Al at 2.82 Å, and lies on a site of Al, which in the perfect crystal has 8 neighbours at a mean 2.48 Å.", "nearest_atoms_Å": ["Au 0.00 0.00 0.00", "Ni -1.51 -1.51 -1.51", "Ni -1.51 -1.51 1.51", "Ni 1.51 -1.51 -1.51", "Ni 1.51 -1.51 1.51", "Ni -1.51 1.51 -1.51", "Ni -1.51 1.51 1.51", "Ni 1.51 1.51 -1.51", "Ni 1.51 1.51 1.51", "Al 0.00 0.00 2.82", "Al 2.82 0.00 0.00", "Al 0.00 0.00 -2.82", "Al 0.00 2.82 0.00", "Al -2.82 0.00 0.00", "Al 0.00 -2.82 0.00"]}, "Bader_charges_and_volumes_in_PBEsol": "Au -1.05 e and 18.8 Å³; the perfect host's Al +1.74 e and 6.2 Å³; the perfect host's Ni -1.74 e and 17.2 Å³", "elastic_dipole_eV": {"PBEsol": [4.7, 4.7, 4.7, 0.0, 0.0, 0.0], "r²SCAN": [5.2, 5.2, 5.2, 0.0, 0.0, 0.0], "RPBE": [4.8, 4.8, 4.8, 0.0, 0.0, 0.0]}, "relaxation_volume_Å3": {"PBEsol": 4.4, "r²SCAN": 4.7, "RPBE": 5.2}, "slopes_of_the_formation_energy": {"meV_per_%_of_biaxial_strain": {"(0 0 1)": {"PBEsol": -33, "r²SCAN": -38, "RPBE": -33}}, "meV_per_%_of_strain_under_uniaxial_stress": {"[1 0 0]": {"PBEsol": -10, "r²SCAN": -11, "RPBE": -10}}}, "agreement_of_the_methods": "Each of the defect's volumes and slopes has 3 methods. Of the 3 that aren't close to zero, they agree on every sign, and their range is a median 13% of the largest size.", "series_in_PBEsol": {"hydrostatic_pressure": {"volume_change_%": [-1.5, 0.0, 1.5], "pressure_GPa": [2.68, 0.0, -2.5], "defect": {"change_in_formation_energy_meV": [73, 0, -68], "mean_distance_from_Au_to_its_8_nearest_Ni_Å": [2.595, 2.608, 2.621]}}, "biaxial_strain_on_(0 0 1)": {"strain_%": [-2.0, -1.0, 0.0, 1.0, 2.0], "stress_GPa": [-3.42, -1.75, 0.0, 1.86, 3.87], "volume_change_per_unit_strain": 0.69, "defect": {"change_in_formation_energy_meV": [29, 24, 0, -42, -103], "mean_distance_from_Au_to_its_8_nearest_Ni_Å": [2.595, 2.601, 2.608, 2.616, 2.623]}}, "uniaxial_stress_along_[1 0 0]": {"strain_%": [-1.0, 0.0, 1.0], "stress_GPa": [-1.16, 0.0, 1.02], "volume_change_per_unit_strain": 0.21, "defect": {"change_in_formation_energy_meV": [6, 0, -13], "mean_distance_from_Au_to_its_8_nearest_Ni_Å": [2.606, 2.608, 2.61]}}}, "run_times": ["PBEsol relaxation, in the DFT code (128 atoms): 25 s on 32 vCPUs (AMD EPYC).", "PBEsol relaxation and search for lower states of the perfect supercell, in the DFT code (128 atoms): 56 s on 32 vCPUs (AMD EPYC).", "PBEsol relaxation and search for lower states, in the DFT code (128 atoms): 103 s on 32 vCPUs (Intel Xeon).", "PBEsol relaxations and searches for lower states under strain of the perfect supercell, in the DFT code, 3 runs (128 atoms): 116 to 393 s each on 32 vCPUs (AMD EPYC).", "PBEsol relaxations and searches for lower states under strain, in the DFT code, 3 runs (128 atoms): 215 to 1,119 s each on 32 vCPUs (AMD EPYC, Intel Xeon).", "r²SCAN relaxation and search for lower states of the perfect supercell, in the DFT code (128 atoms): 123 s on 32 vCPUs (AMD EPYC).", "r²SCAN relaxation and search for lower states, in the DFT code (128 atoms): 662 s on 32 vCPUs (AMD EPYC 9755).", "RPBE relaxation and search for lower states of the perfect supercell, in the DFT code (128 atoms): 76 s on 32 vCPUs (AMD EPYC).", "RPBE relaxation and search for lower states, in the DFT code (128 atoms): 154 s on 32 vCPUs (Intel Xeon)."]}